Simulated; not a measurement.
{"formula": "La2AgInSe5", "space_group": "Cmc2_1", "property": "refractive index and optical absorption", "method": {"name": "r²SCAN+rVV10 by independent particles, moved to HSE06's gap, without excitons, local fields, phonons or spin–orbit coupling", "program": "dft", "known_error": "In our tests on 54 crystals with direct gaps over 1.2 eV, it missed the refractive index measured below the gap by 3% on average, while Abbe numbers were about a quarter too high, and absorption near the edge was often only half the measured."}, "notes": ["r²SCAN+rVV10 misplaces the f levels of La, so the transitions from or to them are unreliable.", "The onsets share the error of HSE06's gap. In our tests on 80 compounds of Cu or Ag, HSE06 missed the measured gap by 0.35 eV on average, and was usually too narrow.", "The remaining notes are on the crystal's structure and ground state.", "r²SCAN+rVV10 puts Cu's and Ag's filled d levels too high, so such a compound's gap is typically 0.6 to 1.1 eV too narrow, and can close."], "caution": "Some of these results are doubtful; see the notes after them.", "structure": {"cell": {"a": 4.212, "b": 18.125, "c": 11.885}, "sites": [["Ag", "4a", 0, 0.2256, 0], ["La", "4a", 0, 0.1151, 0.2939], ["La", "4a", 0, 0.1272, 0.6722], ["In", "4a", 0, 0.4095, 0.469], ["Se", "4a", 0, 0.031, 0.0597], ["Se", "4a", 0, 0.2966, 0.3279], ["Se", "4a", 0, 0.3048, 0.6509], ["Se", "4a", 0, 0.3682, 0.9857], ["Se", "4a", 0, 0.486, 0.2734]], "relaxed_in": "r²SCAN+rVV10", "starting_structure": "a calculated one from the Alexandria database"}, "values": {"refractive_index_at_long_wavelengths": 2.95, "electronic_permittivity": 8.69, "refractive_index_at_589_nm": 3.49, "refractive_index_at_589_nm_by_polarisation": {"along a": 3.44, "along b": 3.44, "along c": 3.58}, "birefringence_at_long_wavelengths": 0.054, "birefringence_at_589_nm": 0.142, "abbe_number": null, "onset_of_direct_absorption_at_1_per_μm_eV": 1.96, "onset_above_band_gap_eV": 0.33, "onset_of_direct_absorption_at_10_per_μm_eV": 2.53, "direct_absorption_at_589_nm_per_μm": 3.2, "efficiency_of_an_ideal_solar_cell_0.5_μm_thick_by_direct_absorption_percent": 21.6}, "ground_state": {"method": "r²SCAN+rVV10", "program": "dft", "energy_above_hull_meV_per_atom": 31, "magnetic_order": "none"}, "notes_on_the_results": {"notes": ["Every transition is moved up by 0.42 eV, which makes the least direct gap 1.66 eV, as in HSE06. The band gap in HSE06 is 1.63 eV, and without phonons nothing is absorbed between the two.", "The transition across r²SCAN+rVV10's least direct gap, at Γ, is weak: its Kane energy 2|p|²/m is 0.57 eV, as a mean over polarisations (0.00 along a, 1.7 along b and 0.00 along c). The first transition at that point whose mean Kane energy is 1 eV or more lies 0.32 eV higher.", "Some polarisation reaches 1 per μm at 1.77 eV, and at 2.08 eV all of them do, a spread of 0.32 eV. By axis, it is first reached at 2.08 eV along a, 1.77 eV along b and 1.91 eV along c.", "Up to 9 eV, the mean ε₂, smoothed by 0.1 eV, has a peak of 12 at 5.0 eV.", "Light of 589 nm lies above the direct gap, so the index there is the real part of a complex one, which we haven't tested and which can change fast with the wavelength. The mean index rises by 0.2714 from 656 to 486 nm, for an Abbe number of 9.2, which doesn't count, since the crystal absorbs at or near those wavelengths.", "Sunlight (AM1.5G) offers 24.7 mA/cm² above the band gap of 1.63 eV, of which a film 500 nm thick on a mirror, with no reflection at its front, absorbs 17.8. With only the radiative loss of a perfect absorber with that gap, a film's efficiency would be 21.6%.", "The remaining notes are on the crystal's structure and ground state.", "The crystal lies 31 meV per atom above another structure of this formula, one built by analogy with a form of La₂CuInSe₅, in space group Pnma."]}, "run_times": {"this_property": ["HSE06 single point with band energies (18 atoms, 60 k-points, bands at 3 k-points): 1.7 min on 32 vCPUs (Intel Xeon).", "r²SCAN+rVV10 single point with independent-particle optics (18 atoms, 40 k-points, 20-point k-mesh for the optics, 265 bands, k·p interpolation between the k-points): 5.5 min on 4 vCPUs (Intel Xeon).", "r²SCAN+rVV10 single point with independent-particle optics (18 atoms, 40 k-points, 1 k-point for the optics, 75 empty bands): 2.6 min on 4 vCPUs (Intel Xeon).", "Together these used 86 vCPU-minutes."]}}